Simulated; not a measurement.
{"formula": "Ca2MgRh3As4", "space_group": "P-4m2", "property": "relaxed structure and formation energy", "method": {"name": "r²SCAN", "program": "dft", "known_error": "On compounds other than oxides and halides in our tests, it missed measured formation enthalpies by 0.06 eV per atom and volumes by 1.6% on average. Its competing phases and elements may have used any of our builds. Put on one zero, their energies agreed within 0.13 meV per atom in nine of ten, but about one magnetic run in fifty ended in another state."}, "notes": ["A learned potential took the relaxation's first steps, and DFT finished it. No distortion of lower symmetry was looked for, except any that an order of spins or orbitals brings, so the crystal may be unstable against one.", "The hull is built from a list of measured and predicted phases of these elements, in the same method. Most of those were relaxed by a learned potential and then loosely by DFT, which in a few left the potential's cell as it was.", "In our tests the cohesive energies of 22 transition metals missed by 0.4 eV per atom on average, and a compound carries its elements' errors in proportion.", "The states at the Fermi level are averaged over about 0.1 eV.", "A label such as Rh1 counts that element's sites, in the structure's order.", "Our list of phases has no other structure of this formula, so none was compared."], "structure": {"cell": {"a": 4.265, "c": 10.317}, "sites": [["Ca", "2g", 0, 0.5, 0.2616], ["Mg", "1a", 0, 0, 0], ["Rh", "1b", 0.5, 0.5, 0], ["Rh", "2g", 0, 0.5, 0.6142], ["As", "1c", 0.5, 0.5, 0.5], ["As", "1d", 0, 0, 0.5], ["As", "2g", 0, 0.5, 0.8521]], "relaxed_in": "r²SCAN", "before_relaxation": {"source": "a calculated one from the Alexandria database", "space_group": "P-4m2", "cell": {"a": 4.251, "c": 10.612}, "sites": [["Ca", "2g", 0, 0.5, 0.258], ["Mg", "1a", 0, 0, 0], ["Rh", "1b", 0.5, 0.5, 0], ["Rh", "2g", 0, 0.5, 0.6201], ["As", "1c", 0.5, 0.5, 0.5], ["As", "1d", 0, 0, 0.5], ["As", "2g", 0, 0.5, 0.8518]]}}, "values": {"formation_energy_eV_per_atom": -0.816, "energy_above_hull_meV_per_atom": 129, "cohesive_energy_eV_per_atom": 4.18, "band_gap_eV": 0.0, "states_at_fermi_level_per_eV_per_atom": 0.57, "unenhanced_sommerfeld_coefficient_mJ_per_K2_per_mol_of_atoms": 1.34, "density_g_per_cm3": 6.31, "volume_Å3_per_atom": 18.77, "magnetic_order": "none", "dimensions_of_bonding": 3, "is_polar": false, "nearest_neighbours_Å": {"Rh–As": 2.44, "Mg–As": 2.62, "Ca–As": 3.24}, "neighbours": {"Ca": "8 As (4 at 3.24 and 4 at 3.26 Å)", "Mg": "4 As at 2.62 Å and 4 Rh at 3.02 Å [MgAs₄ tetrahedron]", "Rh1": "4 As at 2.62 Å and 4 Mg at 3.02 Å [RhAs₄ tetrahedron]", "Rh2": "5 As (4 at 2.44 and 1 at 2.45 Å) [distorted RhAs₅ square pyramid]", "As1 and As2": "4 Rh at 2.44 Å and 4 Ca at 3.26 Å", "As3": "3 Rh (1 at 2.45 and 2 at 2.62 Å), 2 Mg at 2.62 Å and 4 Ca at 3.24 Å"}, "shortest_distances_of_other_pairs_Å": {"Ca–Rh": 3.28, "Ca–Mg": 3.44, "Rh–Rh": 3.83}, "lowest_mixture_of_other_formulas": [{"formula": "Ca5Rh19As12", "space_group": "P-62m", "share_of_atoms": 0.523, "formation_energy_eV_per_atom": -0.804, "structure_is_by_analogy": true}, {"formula": "CaMg2As2", "space_group": "P-3m1", "share_of_atoms": 0.25, "formation_energy_eV_per_atom": -1.137, "structure_is_from": "the Materials Project"}, {"formula": "CaAs", "space_group": "P-62m", "share_of_atoms": 0.155, "formation_energy_eV_per_atom": -1.288, "structure_is_from": "the Materials Project"}, {"formula": "RhAs2", "space_group": "P2_1/c", "share_of_atoms": 0.073, "formation_energy_eV_per_atom": -0.568, "structure_is_from": "the Materials Project"}], "energy_above_that_mixture_meV_per_atom": 129}, "notes_on_the_results": {"notes": ["Through its 8 As, Ca shares faces with 4 Ca and 5 Rh, edges with 4 Ca, 2 Mg and 2 Rh, and corners with 4 Ca, 4 Mg and 8 Rh. Through its 4 As, Mg shares edges with 4 Ca and 4 Rh, and corners with 8 Ca, 4 Mg (Mg–As–Mg 109°) and 4 Rh. Through its 4 As, Rh1 shares edges with 4 Ca and 4 Mg, and corners with 8 Ca and 8 Rh (Rh–As–Rh 109 to 126°). Through its 5 As, Rh2 shares faces with 5 Ca, edges with 4 Rh, and corners with 4 Ca, 2 Mg and 6 Rh (Rh–As–Rh 122 to 126°).", "The formation energy is relative to fcc Ca, hcp Mg, fcc Rh and black As (not its usual form).", "No lower state came from starting with parallel or opposed spins."]}, "run_times": {"relaxation_and_ground_state": ["The learned potential PET-MAD, first guess at the structure, which DFT may not use (10 atoms): 11 s on 4 vCPUs (AMD EPYC).", "r²SCAN single point, 9 runs (10 atoms): from 15 s (200 k-points, light settings) to 52 s (486 k-points) on 4 vCPUs (Intel Xeon), summing to 4.0 min.", "r²SCAN single point, 3 runs (20 atoms, spin-polarised, light settings): from 23 s (98 k-points) to 46 s (128 k-points) on 16 vCPUs (Intel Xeon), summing to 96 s.", "r²SCAN relaxation (10 atoms, 196 k-points, 5 steps): 48 s on 4 vCPUs (Intel Xeon).", "r²SCAN single point with band energies (10 atoms, 256 k-points, bands at 126 k-points): 12 s on 16 vCPUs (Intel Xeon).", "Together these used 49 vCPU-minutes."]}}